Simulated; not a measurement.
{"formula": "Mg4Ag3", "space_group": "R-3", "property": "orbital make-up of the electronic states", "method": {"name": "r²SCAN, with Löwdin's projections of the states", "program": "our DFT code", "known_error": "In our tests on 61 crystals, our DFT code and VASP agreed within 0.05 eV on a centre and 1 point on a share nine times in ten, but another choice of orbitals often changes a share by 10 to 60% of itself, and typically moves a centre by 0.1 eV, or by 0.3 for an early metal's d and 0.7 for a metal's p."}, "notes": ["Our DFT code projects the states on free atoms' orbitals, made orthogonal by Löwdin's method, and our own script averages over energy, so counts and shares are approximate.", "A shell's centre is the mean energy of the middle 80% of its filled states, over all its element's atoms, and its marks are the means around their 10% and 90% points. Its count includes its share of the bonds, so a formally empty shell has one too.", "Energies are from the Fermi level, and states are counted down to −12 eV. A shell may have gaps between its marks, so its centre is a mean and needn't be a level. Weight in a distant band can pull a mark far out, and the centre too.", "Densities of states are of both spins, and are converged to about 5%, except beside narrow peaks and in dips. Those at the Fermi level are averaged over about 0.1 eV, so beside a steep edge they take in its tail."], "caution": "Some of these results are doubtful; see the notes after them.", "values": {"filled_shells": {"Ag 4d": {"electrons_per_atom": 9.9, "centre_eV": -5.38, "lower_mark_eV": -6.0, "upper_mark_eV": -4.8}}, "states_at_the_fermi_level_per_eV_per_atom": 0.28, "mean_states_per_eV_per_atom_in_ranges_from_the_fermi_level": {"−1.5 to 0 eV": 0.31, "−0.3 to 0 eV": 0.29, "0 to 0.3 eV": 0.27, "0 to 1.5 eV": 0.25}, "shares_at_the_fermi_level_percent": {"Ag 4d": 4, "the rest": 96}, "states_at_the_fermi_level_per_eV_per_atom_of_its_element": {"Ag 4d": 0.023}}, "structure": {"cell": {"a": 12.454, "c": 5.78}, "sites": [["Mg", "3a", 0, 0, 0], ["Mg", "3b", 0, 0, 0.5], ["Mg", "18f", 0.0505, 0.2478, 0.1749], ["Ag", "18f", 0.0492, 0.233, 0.6805]], "relaxed_in": "r²SCAN", "starting_structure": "a calculated one from the Alexandria database"}, "ground_state": {"method": "r²SCAN", "program": "our DFT code", "energy_above_hull_meV_per_atom": 6, "magnetic_order": "none"}, "notes_on_the_results": {"notes": ["Within 1.5 eV of the Fermi level the density of states, per eV and atom and averaged over about 0.1 eV, is highest (0.34) at −1.05 eV. Within 1.5 eV of the Fermi level it is lowest (0.23) at +0.80 eV.", "The rest of the states lies in shells that aren't named, such as most elements' outer s, or in no orbital, as between the atoms. At the Fermi level it is so large that the named shells are a poor description. Most metals' empty p shells aren't projected on, so their neighbours' counts and shares take in part of that weight."]}, "run_times": {"this_property": ["Our DFT code, r²SCAN single point with density of states (14 atoms, 7×7×7 k-mesh, 13×13×13 k-mesh for the density of states): 97 s on 16 vCPUs (Intel Xeon)."]}}